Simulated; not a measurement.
{"formula": "Sr2Pd3Sn4Ge", "space_group": "P-4m2", "property": "electric field gradients and quadrupole couplings", "method": {"name": "r²SCAN", "program": "our DFT code", "known_error": "In our tests on 74 crystals, 83 quadrupole couplings of various elements lay typically 10% from the measured ones, and within 25% four times in five, though small ones can be far off."}, "notes": ["The gradients are for atoms at rest. Vzz is the tensor's principal value of largest size. A coupling is the size of eQVzz/h, for the isotope's tabulated quadrupole moment Q (Stone, IAEA, INDC(NDS)-0833, 2021). A site's number counts its element's sites in the structure's order.", "Spin–orbit coupling is left out, which can move the gradients at and beside Sn. In our tests it moved some heavy elements' by next to nothing, and Bi's in Bi₂Se₃ by over half."], "caution": "Some of these results are doubtful; see the notes after them.", "structure": {"cell": {"a": 4.618, "c": 11.138}, "sites": [["Sr", "2g", 0, 0.5, 0.2491], ["Pd", "1a", 0, 0, 0], ["Pd", "2g", 0, 0.5, 0.6275], ["Sn", "1c", 0.5, 0.5, 0.5], ["Sn", "1d", 0, 0, 0.5], ["Sn", "2g", 0, 0.5, 0.8639], ["Ge", "1b", 0.5, 0.5, 0]], "relaxed_in": "r²SCAN", "starting_structure": "a calculated one from the Alexandria database"}, "values": {"sites": {"Sr": {"Vzz_1e21_V_per_m2": -2.45, "asymmetry": 0.92, "isotope": "87Sr", "quadrupole_coupling_size_MHz": 18.1, "highest_NQR_line_MHz": 2.79}, "Pd1": {"Vzz_1e21_V_per_m2": -4.04, "asymmetry": 0.0, "isotope": "105Pd", "quadrupole_coupling_size_MHz": 64.4, "highest_NQR_line_MHz": 19.3}, "Pd2": {"Vzz_1e21_V_per_m2": -1.08, "asymmetry": 0.45, "isotope": "105Pd", "quadrupole_coupling_size_MHz": 17.3, "highest_NQR_line_MHz": 5.01}, "Sn1": {"Vzz_1e21_V_per_m2": -13.4, "asymmetry": 0.0}, "Sn2": {"Vzz_1e21_V_per_m2": -11.3, "asymmetry": 0.0}, "Sn3": {"Vzz_1e21_V_per_m2": 13.1, "asymmetry": 0.33}, "Ge": {"Vzz_1e21_V_per_m2": -9.99, "asymmetry": 0.0, "Vzz_axis": "along c", "isotope": "73Ge", "quadrupole_coupling_size_MHz": 47.3, "highest_NQR_line_MHz": 7.89}}}, "ground_state": {"method": "r²SCAN", "program": "our DFT code", "energy_above_hull_meV_per_atom": 45, "magnetic_order": "none"}, "notes_on_the_results": {"notes": ["By Löwdin's projections, Ge's p orbital along the axis of Vzz holds 1.00 electrons, and the two across it 0.86 each on average. These counts move charge from anions to cations, so they compare only between sites with like neighbours, and to about 0.03 electron. In our tests an imbalance of under 0.2 electron followed the gradient poorly.", "The gradient at Pd1 and Pd2 is what is left of large parts that cancel. In our repeats of gradients over 0.3 × 10²¹ V/m² that passed our other checks, our DFT code's and VASP's sizes differed by over a quarter at 3 of 36 sites of Pd and 12 of 55 of Pt.", "At Sr, Pd1, Pd2, Sn1, Sn2 and Sn3, a coarser mesh of k-points may change the gradient by up to a quarter, or by 0.04 × 10²¹ V/m² where it is small.", "Where the asymmetry is near 1, Vzz's sign and axis say little."]}, "run_times": {"this_property": ["Our DFT code, r²SCAN single point with electric field gradients (10 atoms, 1,620 k-points): 29 s on 16 vCPUs (AMD EPYC).", "Our DFT code, r²SCAN single point with electric field gradients (10 atoms, 768 k-points): 49 s on 4 vCPUs (AMD EPYC).", "Our DFT code, r²SCAN single point (10 atoms, 384 k-points): 50 s on 4 vCPUs (AMD EPYC).", "Together these used 14 vCPU-minutes."]}}